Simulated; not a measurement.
{"formula": "MnFe(PO4)2", "space_group": "P2_1/m", "property": "effective masses", "method": {"name": "r²SCAN+U without spin–orbit coupling or phonons, as the bare bands' conductivity masses, averaged over each edge's carriers at 300 K", "program": "The DFT code and BoltzTraP2 26.3.1", "known_error": "We have no test on magnets, whose masses depend strongly on the functional and the U."}, "notes": ["A carrier's mass is the harmonic mean over directions.", "The distance to the next band is the least at one k-point, among the states within 0.1 eV of the edge.", "The moments are held in their order, which a real crystal may have lost at 300 K. Another order, even of nearly the same energy, can halve or double a heavy mass.", "Values are capped at 50 mₑ. A heavier mass is only rough, and the interpolation's noise can make it far too light.", "These masses can depend strongly on the U, and with the same U two codes differed by a quarter in one of our tests. Real carriers in such a crystal may hop as small polarons, which are left out.", "The remaining notes are on the crystal's structure and ground state.", "In our tests on oxides, the gap in r²SCAN with a U missed measured ones by 0.5 eV on average, and was about as often too wide as too narrow.", "r²SCAN+U can choose the wrong magnetic order, or give one to a crystal that really has none."], "caution": "Some of these results are doubtful; see the notes after them.", "values": {"electron_mass_mₑ": 2.0, "electron_masses_by_direction_mₑ": {"along b": 0.71, "along a": 16, "along c": "over 50"}, "electron_density_of_states_mass_mₑ": 3.3, "effective_density_of_conduction_states_at_300_K_per_cm3": 1.5e+20, "distance_to_the_next_conduction_band_of_its_spin_eV": 0.35, "hole_mass_mₑ": 1.7, "hole_masses_by_direction_mₑ": {"along b": 0.64, "along a": 5.6, "along c": "over 50"}, "hole_density_of_states_mass_mₑ": 3.4, "effective_density_of_valence_states_at_300_K_per_cm3": 1.6e+20, "distance_to_the_next_valence_band_of_its_spin_eV": 0.01}, "structure": {"cell": {"a": 4.793, "b": 5.856, "c": 9.741, "beta": 90.95}, "sites": [["Mn", "2e", 0.0749, 0.25, 0.2184], ["Fe", "2e", 0.4409, 0.25, 0.7227], ["P", "2e", 0.6085, 0.25, 0.4033], ["P", "2e", 0.8984, 0.25, 0.9079], ["O", "2e", 0.2081, 0.25, 0.8836], ["O", "2e", 0.2912, 0.25, 0.3777], ["O", "2e", 0.6593, 0.25, 0.5573], ["O", "2e", 0.8406, 0.25, 0.0616], ["O", "4f", 0.2552, 0.5473, 0.1651], ["O", "4f", 0.25, 0.5437, 0.6681]], "relaxed_in": "r²SCAN+U (U = 1.7 eV on Mn and 2.5 eV on Fe)", "starting_structure": "a calculated one from the Alexandria database"}, "ground_state": {"method": "r²SCAN+U", "program": "dft", "energy_above_hull_meV_per_atom": 10, "magnetic_order": "antiferromagnetic"}, "notes_on_the_results": {"notes": ["Electrons: 0.71 mₑ along b, 15.6 along a and over 100000 along c, with a harmonic mean of 2.03. Their density-of-states mass, with all bands and valleys, is 3.34 mₑ. At the edge's own wavevector, the next band of its spin lies 0.40 eV higher. Among the states within 0.1 eV of the edge, that vertical distance falls to about 0.35 eV.", "Holes: 0.64 mₑ along b, 5.64 along a and 40000 along c, with a harmonic mean of 1.72. Their density-of-states mass, with all bands and valleys, is 3.39 mₑ. At the edge's own wavevector, the next band of its spin lies 0.01 eV lower. Among the states within 0.1 eV of the edge, that vertical distance is no smaller.", "The gap of these bands, 1.32 eV, is well under HSE06's, 2.71, but HSE06 can overstate the gaps of such compounds, so either may be the nearer.", "The magnetic cell is twice as large as the crystal's primitive cell. That folds the bands, so the next band can be the same one, brought from another wavevector."]}, "run_times": {"this_property": ["r²SCAN+U single point with band energies, 8 runs (48 atoms, 84 k-points, spin-polarised): from 38 s (bands at 1 k-point) to 2.8 min (bands at 257 k-points) on 16 vCPUs (AMD EPYC), summing to 15 min.", "BoltzTraP2, band interpolation and Boltzmann transport (48 atoms, 12 bands, 368 irreducible k-points): 5 s on 4 vCPUs (AMD EPYC).", "Together these used 4.1 vCPU-hours."]}}